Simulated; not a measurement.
{"formula": "TiPdSn", "space_group": "F-43m", "property": "Bader charges", "method": {"name": "r²SCAN, with Bader's analysis of the density", "program": "our DFT code", "known_error": "In our tests on over 100 crystals, our DFT code's and VASP's mean charges of an element differed by 0.01 e in the median, and by about 0.3 e at most, in perchlorates, where our DFT code's match a calculation with all the electrons."}, "notes": ["A Bader charge is not an oxidation state: in a salt it's usually smaller, and in an alloy it also counts how the atoms share the space.", "Our own script averages the atoms' charges, and gives any maximum of the density on a bond between two like atoms of a non-metal or metalloid to those atoms.", "The values leave out spin–orbit coupling.", "The remaining notes are on the crystal's structure and ground state.", "In an intermetallic compound, boride, carbide or silicide of a transition metal, the gap in r²SCAN can be too wide as well as too narrow."], "values": {"mean_charges_e": {"Ti": 1.47, "Pd": -1.46, "Sn": 0.0}, "mean_basin_volumes_Å3": {"Ti": 11.7, "Pd": 23.2, "Sn": 23.8}}, "structure": {"cell": {"a": 6.17}, "sites": [["Ti", "4a", 0, 0, 0], ["Pd", "4c", 0.25, 0.25, 0.25], ["Sn", "4b", 0.5, 0.5, 0.5]], "relaxed_in": "r²SCAN", "starting_structure": "a calculated one from the Materials Project"}, "ground_state": {"method": "r²SCAN", "program": "our DFT code", "energy_above_hull_meV_per_atom": 0, "magnetic_order": "none"}, "run_times": {"this_property": ["Our DFT code, r²SCAN single point with Bader charges (3 atoms, 9×9×9 k-mesh): 6 s on 4 vCPUs (AMD EPYC)."]}}